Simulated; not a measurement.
{"formula": "C28H16Cu2F8N2O10", "space_group": "P-1", "property": "relaxed structure and formation energy", "method": {"name": "r²SCAN+rVV10", "program": "dft", "known_error": "On molecular and organic crystals with hydrogen in our tests, none with a Hubbard U, it put 14 formation energies 0.1 eV per atom below their measured enthalpies, and made volumes 5% too small, on average. Its competing phases and elements may have used any of our builds. Put on one zero, their energies agreed within 0.13 meV per atom in nine of ten, but about one magnetic run in fifty ended in another state."}, "notes": ["The hull is built from a list of measured and predicted phases of these elements, in the same method. Most of those were relaxed by a learned potential and then loosely by DFT, which in a few left the potential's cell as it was.", "The formula unit of a net moment is CuC₁₄O₅NH₈F₄.", "In our tests the cohesive energies of 22 transition metals missed by 0.4 eV per atom on average, and a compound carries its elements' errors in proportion.", "The formation energy leaves out zero-point energy, which matters with so much hydrogen.", "An organic compound can lie far above the hull and still keep, since its bonds change only over high barriers.", "The groups are judged by their atoms' distances, and leave out bonds to metals.", "A label such as H1 counts that element's sites, in the structure's order.", "The formation energy is relative to N₂ molecules, H₂ molecules, fcc Cu, graphite, O₂ molecules and F₂ molecules.", "Our list of phases has no other structure of this formula, so none was compared.", "r²SCAN binds monovalent Cu in oxides too weakly against divalent Cu and the metal, by about 0.1 eV for each Cu atom in our test against measurement. So it makes Cu₂O unstable against CuO and Cu, though the real one is stable.", "Without a U, the gap in r²SCAN+rVV10 of a compound with moments on an open d shell can be several times too narrow.", "r²SCAN+rVV10 can choose the wrong magnetic order, or give one to a crystal that really has none."], "caution": "Some of these results are doubtful; see the notes after them.", "structure": {"cell": {"a": 7.213, "b": 8.361, "c": 11.758, "alpha": 100.68, "beta": 99.96, "gamma": 105.11}, "sites": [["N", "2i", 0.1335, 0.2524, 0.3117], ["H", "2i", 0.051, 0.9739, 0.8019], ["H", "2i", 0.0825, 0.8539, 0.9795], ["H", "2i", 0.047, 0.8376, 0.322], ["H", "2i", 0.0979, 0.3842, 0.9316], ["H", "2i", 0.2229, 0.5869, 0.0275], ["H", "2i", 0.2844, 0.903, 0.3575], ["H", "2i", 0.3036, 0.6261, 0.2428], ["H", "2i", 0.3179, 0.4879, 0.4109], ["Cu", "2i", 0.1612, 0.1419, 0.4468], ["C", "2i", 0.0068, 0.2268, 0.1056], ["C", "2i", 0.023, 0.159, 0.2041], ["C", "2i", 0.0955, 0.4742, 0.0113], ["C", "2i", 0.1085, 0.3974, 0.1162], ["C", "2i", 0.2195, 0.4157, 0.6591], ["C", "2i", 0.2199, 0.4932, 0.2284], ["C", "2i", 0.2301, 0.4172, 0.3232], ["C", "2i", 0.2949, 0.7261, 0.6467], ["C", "2i", 0.3156, 0.605, 0.7108], ["C", "2i", 0.3574, 0.0264, 0.6178], ["C", "2i", 0.3853, 0.9013, 0.6908], ["C", "2i", 0.4317, 0.6669, 0.8264], ["C", "2i", 0.4717, 0.1605, 0.1266], ["C", "2i", 0.4939, 0.0456, 0.195], ["O", "2i", 0.1348, 0.3316, 0.7218], ["O", "2i", 0.1652, 0.9383, 0.3327], ["O", "2i", 0.1791, 0.0113, 0.5695], ["O", "2i", 0.2387, 0.3643, 0.5546], ["O", "2i", 0.5033, 0.1342, 0.6061], ["F", "2i", 0.1806, 0.6725, 0.5365], ["F", "2i", 0.3573, 0.1056, 0.0162], ["F", "2i", 0.3998, 0.8804, 0.1467], ["F", "2i", 0.4597, 0.5612, 0.8947]], "relaxed_in": "r²SCAN+rVV10", "before_relaxation": {"source": "a measured one from the Crystallography Open Database", "space_group": "P-1", "cell": {"a": 7.509, "b": 8.497, "c": 11.853, "alpha": 98.69, "beta": 102.65, "gamma": 106.53}, "sites": [["N", "2i", 0.1388, 0.2549, 0.318], ["H", "2i", 0.0416, 0.9489, 0.7992], ["H", "2i", 0.0751, 0.8369, 0.9621], ["H", "2i", 0.08, 0.857, 0.33], ["H", "2i", 0.0846, 0.3911, 0.9448], ["H", "2i", 0.2043, 0.5708, 0.0259], ["H", "2i", 0.272, 0.918, 0.362], ["H", "2i", 0.2899, 0.6056, 0.2422], ["H", "2i", 0.3136, 0.483, 0.4003], ["Cu", "2i", 0.1645, 0.1442, 0.4544], ["C", "2i", 0.0059, 0.2304, 0.1107], ["C", "2i", 0.026, 0.1644, 0.2092], ["C", "2i", 0.0905, 0.4734, 0.013], ["C", "2i", 0.1076, 0.3992, 0.1199], ["C", "2i", 0.2119, 0.4126, 0.6586], ["C", "2i", 0.2216, 0.4919, 0.2315], ["C", "2i", 0.2346, 0.4176, 0.3265], ["C", "2i", 0.2894, 0.7218, 0.6498], ["C", "2i", 0.3118, 0.6001, 0.7114], ["C", "2i", 0.3491, 0.0198, 0.6216], ["C", "2i", 0.3784, 0.8927, 0.6941], ["C", "2i", 0.4314, 0.6591, 0.8267], ["C", "2i", 0.4725, 0.1715, 0.1251], ["C", "2i", 0.4981, 0.0576, 0.1913], ["O", "2i", 0.1124, 0.3328, 0.7128], ["O", "2i", 0.1733, 0.9485, 0.345], ["O", "2i", 0.1748, 0.0127, 0.5785], ["O", "2i", 0.2438, 0.3616, 0.5619], ["O", "2i", 0.4909, 0.1191, 0.6053], ["F", "2i", 0.1743, 0.6694, 0.5377], ["F", "2i", 0.3544, 0.1198, 0.0143], ["F", "2i", 0.4035, 0.894, 0.1425], ["F", "2i", 0.4609, 0.5509, 0.8937]]}}, "values": {"formation_energy_eV_per_atom": -0.556, "energy_above_hull_meV_per_atom": 275, "cohesive_energy_eV_per_atom": 5.2, "band_gap_eV": 1.8, "gap_is_direct": false, "least_direct_gap_eV": 2.1, "density_g_per_cm3": 2.08, "volume_Å3_per_atom": 9.91, "magnetic_order": "ferromagnetic", "kind_of_order_is_decided_in_this_method": false, "net_moment_μB_per_formula_unit": 1.0, "covalent_groups_of_non_metals_per_formula_unit": {"C12H12N2": 1, "H2O": 2, "C8F4O4": 2}, "dimensions_of_bonding": 2, "is_polar": false, "nearest_neighbours_Å": {"H–O": 0.99, "H–C": 1.08, "C–O": 1.24, "C–F": 1.33, "N–C": 1.34, "C–C": 1.38, "Cu–O": 1.93}, "neighbours": {"N": "2 C at 1.34 Å (119° apart) and 1 Cu at 1.99 Å", "H1, H2, H4, H5, H7 and H8": "1 C at 1.08 to 1.09 Å", "H3 and H6": "1 O at 0.99 to 1.00 Å, facing 1 O at 1.59 to 1.64 Å (O–H···O 168 to 173°)", "Cu": "4 O (1 at 1.93, 2 at 1.97 and 1 at 2.41 Å) and 1 N at 1.99 Å [1 more O at 2.85 Å]", "C1 and C6": "1 H at 1.08 Å and 2 C at 1.38 to 1.39 Å (C–C–C 120°)", "C2 and C7": "1 H at 1.08 Å, 1 N at 1.34 Å and 1 C at 1.38 Å (N–C–C 122°)", "C3": "2 H at 1.09 Å (107° apart) and 2 C at 1.49 and 1.54 Å (C–C–C 111°)", "C4, C9 and C11": "3 C at 1.39 to 1.51 Å", "C5 and C10": "2 O at 1.24 to 1.28 Å (124 to 129° apart) and 1 C at 1.50 to 1.51 Å", "C8, C12, C13 and C14": "1 F at 1.33 to 1.34 Å and 2 C at 1.38 to 1.39 Å", "O1 and O5": "1 C at 1.24 Å", "O2": "2 H at 0.99 and 1.00 Å (107° apart) and 1 Cu at 1.97 Å", "O3": "1 C at 1.28 Å and 2 Cu at 1.97 and 2.41 Å", "O4": "1 C at 1.27 Å and 1 Cu at 1.93 Å (C–O–Cu 133°)", "F1, F2, F3 and F4": "1 C at 1.33 to 1.34 Å"}, "shortest_distances_of_other_pairs_Å": {"Cu–Cu": 3.44}, "lowest_mixture_of_other_formulas": [{"formula": "C", "share_of_atoms": 0.356}, {"formula": "NH4(HF)3F", "space_group": "R3c", "share_of_atoms": 0.273, "formation_energy_eV_per_atom": -1.365, "structure_is_from": "the Materials Project"}, {"formula": "CO2", "space_group": "Pa-3", "share_of_atoms": 0.204, "formation_energy_eV_per_atom": -1.384, "structure_is_from": "the Materials Project"}, {"formula": "(H3O)F", "space_group": "Pnma", "share_of_atoms": 0.076, "formation_energy_eV_per_atom": -1.363, "structure_is_from": "the Materials Project"}, {"formula": "NH4HF2", "space_group": "Pmna", "share_of_atoms": 0.061, "formation_energy_eV_per_atom": -1.183, "structure_is_from": "the Materials Project"}, {"formula": "Cu", "share_of_atoms": 0.03}], "energy_above_that_mixture_meV_per_atom": 275}, "measured": ["Measured at an unlisted temperature: a = 7.509 Å, b = 8.497 Å, c = 11.853 Å, α = 98.69°, β = 102.65° and γ = 106.53° (Hulvey et al., Crystal Growth & Design, 2010; COD 4501579). The relaxed volume is 5.0% smaller. In the measured cell, the relaxed fractional coordinates put every atom but H within 0.19 Å of its measured place, and every H within 0.25 Å. A measured place of H is often rough, above all where it was found with X-rays, which hardly see H and put it too near the atom that it is bonded to."], "notes_on_the_results": {"notes": ["DFT reaches this structure both by itself and after a learned potential has taken the relaxation's first steps. No distortion of lower symmetry was looked for, except any that an order of spins or orbitals brings, so the crystal may be unstable against one.", "Another state ties with parallel spins, which are shown by convention.", "The lowest orders that were compared lie within 1 meV per magnetic atom of each other, so in this method the crystal would order only below about 10 K, if at all, unless other pairs of spins couple more strongly.", "Its volume ends 5% smaller than in the measured structure from which it began. The calculation leaves out thermal and zero-point expansion.", "Through its 1 N and 4 O, Cu shares an edge with 1 Cu. That count leaves out C and F.", "The strongest bonds, judged by their lengths, form layers, and the shortest contact between those is H–O at 1.64 Å. Between atoms other than H it is O–O at 2.63 Å.", "The magnetic order is undecided, since the lowest states are too close to rank with confidence.", "The gap depends on the order: in r²SCAN+rVV10 and on the same k-points, another state, with opposed spins and no net moment, has a gap that is 0.05 eV wider.", "The band gap runs from the top of the valence bands at Γ in the majority spin to the bottom of the conduction bands at the zone-boundary point k = (0.5, −0.5, 0) in the other. The least direct gap within one spin lies at the zone-boundary point k = (0, 0.5, −0.5). Here k is in the reciprocal axes of the conventional cell."]}, "run_times": {"relaxation_and_ground_state": ["The learned potential PET-MAD, first guess at the structure, which DFT may not use (66 atoms): 41 s on 4 vCPUs (AMD EPYC).", "r²SCAN+rVV10 single point, 25 runs: from 8 s (66 atoms, 12 k-points, light settings) to 30 s (132 atoms, 6 k-points, spin-polarised, light settings) on 16 vCPUs (AMD EPYC), summing to 7.6 min.", "r²SCAN+rVV10 relaxation, 4 runs (spin-polarised): from 41 s (66 atoms, 12 k-points, 10 steps) to 80 s (132 atoms, 30 k-points, 2 steps) on 16 vCPUs (AMD EPYC), summing to 3.8 min.", "r²SCAN+rVV10 single point with band energies, 2 runs (66 atoms, 60 k-points, spin-polarised): 79 s (bands at 78 k-points) and 87 s (bands at 69 k-points) on 16 vCPUs (AMD EPYC).", "Together these used 3.8 vCPU-hours."]}}